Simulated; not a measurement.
{"formula": "ZrNiSn", "space_group": "P6_3mc", "property": "relaxed structure and formation energy", "method": {"name": "r²SCAN", "program": "dft", "known_error": "On alloys and other crystals with few anions or none in our tests, it missed measured formation enthalpies by 0.05 eV per atom and volumes by 1.5% on average. Its competing phases and elements may have used any of our builds. Put on one zero, their energies agreed within 0.13 meV per atom in nine of ten, but about one magnetic run in fifty ended in another state."}, "notes": ["A learned potential took the relaxation's first steps, and DFT finished it. No distortion of lower symmetry was looked for, except any that an order of spins or orbitals brings, so the crystal may be unstable against one.", "The values with spin–orbit coupling rest on a further run, with no atom moved. All the others leave it out.", "The hull is built from a list of measured and predicted phases of these elements, in the same method. Most of those were relaxed by a learned potential and then loosely by DFT, which in a few left the potential's cell as it was.", "In our tests the cohesive energies of 22 transition metals missed by 0.4 eV per atom on average, and a compound carries its elements' errors in proportion.", "The states at the Fermi level are averaged over about 0.1 eV.", "The formation energy is relative to ω-Zr (lower in r²SCAN than its usual form), ferromagnetic fcc Ni and grey Sn.", "r²SCAN puts grey tin, the reference for Sn, about 0.1 eV per atom too far below white tin, the metal (against the real difference in Mehl et al., arXiv:2010.07168). So a metal's formation energy can be about 0.1 eV too high for each Sn atom, as our fit to measured intermetallics also finds, with a wide scatter. That changes its energy above the hull only where elemental Sn is a competing phase."], "values": {"formation_energy_eV_per_atom": -0.642, "energy_above_hull_meV_per_atom": 111, "cohesive_energy_eV_per_atom": 5.18, "band_gap_eV": 0.0, "states_at_fermi_level_per_eV_per_atom": 0.17, "unenhanced_sommerfeld_coefficient_mJ_per_K2_per_mol_of_atoms": 0.4, "density_g_per_cm3": 8.05, "volume_Å3_per_atom": 18.48, "magnetic_order": "none", "formation_energy_with_spin_orbit_eV_per_atom": -0.643, "band_gap_with_spin_orbit_eV": 0.0, "states_at_fermi_level_with_spin_orbit_per_eV_per_atom": 0.17, "dimensions_of_bonding": 3, "is_polar": true, "nearest_neighbours_Å": {"Ni–Sn": 2.61, "Zr–Ni": 2.67}, "neighbours": {"Zr": "3 Ni at 2.67 Å, 6 Sn (3 at 3.00 and 3 at 3.05 Å) and 2 Zr at 3.45 Å", "Ni": "4 Sn (3 at 2.61 and 1 at 2.66 Å) and 3 Zr at 2.67 Å", "Sn": "4 Ni (3 at 2.61 and 1 at 2.66 Å) and 6 Zr (3 at 3.00 and 3 at 3.05 Å)"}, "lowest_mixture_of_other_formulas": [{"formula": "Ni2ZrSn", "space_group": "P6_3/mmc", "share_of_atoms": 0.667, "formation_energy_eV_per_atom": -0.526, "structure_is_from": "Alexandria"}, {"formula": "Zr5Sn4", "space_group": "P6_3/mcm", "share_of_atoms": 0.25, "formation_energy_eV_per_atom": -0.65, "structure_is_from": "the Materials Project"}, {"formula": "ZrSn2", "space_group": "Fddd", "share_of_atoms": 0.083, "formation_energy_eV_per_atom": -0.434, "structure_is_from": "the Materials Project"}], "energy_above_that_mixture_meV_per_atom": -93}, "measured": ["Measured on ZrNiSn (F-43m): band gap 0.46 eV (activation of high-temperature resistivity).", "Measured on NiSnZr (MgAgAs type, F-43m): density 7.81 g/cm³ (X-ray density, X-ray powder diffraction).", "Measured on ZrNiSn (F-43m): volume 19.04 Å³/atom (diffraction).", "Measured on ZrNiSn (F-43m): volume 18.91 Å³/atom (diffraction)."], "structure": {"cell": {"a": 4.31, "c": 6.894}, "sites": [["Zr", "2a", 0, 0, 0], ["Ni", "2b", "1/3", "2/3", 0.1423], ["Sn", "2b", "1/3", "2/3", 0.7564]], "relaxed_in": "r²SCAN", "before_relaxation": {"source": "a calculated one from the Open Quantum Materials Database", "space_group": "P6_3mc", "cell": {"a": 4.35, "c": 6.818}, "sites": [["Zr", "2a", 0, 0, 0], ["Ni", "2b", "1/3", "2/3", 0.1504], ["Sn", "2b", "1/3", "2/3", 0.757]]}}, "notes_on_the_results": {"notes": ["The crystal lies 111 meV per atom above another structure of this formula, one from the Materials Project in space group F-43m. That structure has a formation energy of −0.754 eV per atom and 19.1 Å³ per atom, and is listed with 3 atoms in its primitive cell. On its own mesh of k-points, that structure's gap is 0.6 eV in r²SCAN (a full calculation, which looks between those k-points, may find it up to 1 eV narrower, or closed).", "The Ni₂ZrSn in the mixture lies 31 meV per atom below a measured form, which is in space group Fm-3m (COD 1539558).", "No lower state came from starting with parallel spins.", "It has no gap, as the valence and conduction bands overlap, by at least 0.47 eV.", "With spin–orbit coupling it has no gap, as the valence and conduction bands overlap by at least 0.48 eV. Without it there is none, as they overlap by at least 0.47 eV. The two overlaps come from different k-points, so a change in them needn't all be the coupling's."]}, "run_times": {"relaxation_and_ground_state": ["The learned potential PET-OMat, first guess at the structure, which DFT may not use (6 atoms): 8 s on 4 vCPUs (AMD EPYC).", "r²SCAN single point, 5 runs (6 atoms): from 12 s (320 k-points, light settings) to 27 s (1,008 k-points) on 4 vCPUs (Intel Xeon), summing to 96 s.", "r²SCAN relaxation (6 atoms, 486 k-points, 6 steps): 26 s on 4 vCPUs (Intel Xeon).", "r²SCAN single point with band energies, 2 runs (6 atoms, 486 k-points): 17 s (bands at 11 k-points) and 41 s (bands at 174 k-points) on 4 vCPUs (Intel Xeon).", "r²SCAN single point with band energies (6 atoms, 486 k-points, bands at 503 k-points): 27 s on 16 vCPUs (Intel Xeon).", "r²SCAN single point with density of states (6 atoms, 245 k-points, 1,960-point k-mesh for the density of states): 27 s on 4 vCPUs (Intel Xeon).", "r²SCAN+SOC single point with density of states (6 atoms, 245 k-points, 1,960-point k-mesh for the density of states): 27 s on 16 vCPUs (Intel Xeon).", "r²SCAN+SOC single point with band energies (6 atoms, 245 k-points, bands at 11 k-points): 36 s on 4 vCPUs (Intel Xeon).", "Together these used 31 vCPU-minutes."]}}